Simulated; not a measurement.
{"formula": "SnSbTeSe2", "space_group": "P2_1/m", "property": "Mössbauer parameters", "of": {"nucleus": "119Sn"}, "method": {"name": "r²SCAN+rVV10", "program": "dft", "known_error": "In our tests its isomer shifts missed 27 measured ones by 0.12 mm/s on average, and its splittings were typically a quarter off, and too large for tin(II)."}, "notes": ["The parameters are for atoms at rest. Velocities are for the γ ray of 23.87 keV. The splitting has the sign of eQVzz, for the excited level's tabulated quadrupole moment Q of −132 mb (Stone, IAEA, INDC(NDS)-0833, 2021).", "The isomer shift is against CaSnO₃ or SnO₂, from the density at the nucleus by a straight line that is fitted to the measured shifts of 27 sites. How well it ranks similar crystals hasn't been tested.", "Spin–orbit coupling is left out, which can move the gradients at and beside Sn, Sb and Te. In our tests it moved some heavy elements' by next to nothing, and Bi's in Bi₂Se₃ by over half.", "Where the asymmetry is near 1, the signs and Vzz's axis say little."], "structure": {"cell": {"a": 7.103, "b": 3.989, "c": 11.396, "beta": 107.88}, "sites": [["Sn", "2e", 0.1341, 0.25, 0.1413], ["Sb", "2e", 0.2548, 0.25, 0.4929], ["Te", "2e", 0.0113, 0.25, 0.6845], ["Se", "2e", 0.506, 0.25, 0.352], ["Se", "2e", 0.7508, 0.25, 0.9853]], "relaxed_in": "r²SCAN+rVV10", "starting_structure": "a calculated one from the Alexandria database"}, "values": {"sites": {"Sn": {"isomer_shift_mm_per_s": 2.69, "quadrupole_splitting_mm_per_s": 0.42, "Vzz_1e21_V_per_m2": -4.4, "asymmetry": 0.95, "Vzz_axis": "along c"}}}, "ground_state": {"method": "r²SCAN+rVV10", "program": "dft", "energy_above_hull_meV_per_atom": 74, "magnetic_order": "none"}, "notes_on_the_results": {"notes": ["By Löwdin's projections, Sn's valence shell holds 1.63 s and 1.97 p electrons, of which the p orbital along the axis of Vzz holds 0.70 electrons, and the two across it 0.64 each on average. These counts move charge from anions to cations, so they compare only between sites with like neighbours, and to about 0.03 electron. In our tests an imbalance of under 0.2 electron followed the gradient poorly. In a few test crystals an s electron was worth about +3.6 mm/s of shift, and a p electron −0.4."]}, "run_times": {"this_property": ["r²SCAN+rVV10 single point with electric field gradients, 2 runs (10 atoms): 23 s (594 k-points) and 57 s (1,320 k-points) on 16 vCPUs (AMD EPYC).", "r²SCAN+rVV10 single point (10 atoms, 336 k-points): 22 s on 16 vCPUs (AMD EPYC).", "Together these used 27 vCPU-minutes."]}}